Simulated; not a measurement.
{"formula": "Hg3(BO3)2", "space_group": "R-3c", "property": "one free layer's structure and bands, and the energy to peel it off the crystal", "method": {"name": "r²SCAN+rVV10, with HSE06 for the gap that is marked so", "program": "dft", "known_error": "In our tests its exfoliation energies lay within the wide scatter of measurements for three crystals and 35% under the one measurement for a fourth, the gaps of 11 monolayers were on average a fifth narrower than tunnelling spectra give on a substrate (which itself narrows them), and the ionisation energies of three dichalcogenides were within 0.15 eV of the usual values on a substrate, so that with the narrow gaps their affinities came out 0.4 to 0.6 eV too large, while wide-gap BN's ionisation energy was 1.5 eV too small. Those tests were all without HSE06."}, "notes": ["The layer's other figures leave out spin–orbit coupling.", "The layer was relaxed with about 14 Å of vacuum between its images, keeping its symmetry, and wasn't tested for distortions or unstable vibrations. Its cell is converged to about 0.3% by its stress, with any steps made between relaxations in fixed cells.", "The space group and the ground state are the bulk crystal's, as are the sizes of the errors in the later notes, though their warnings about the method hold for the layer too.", "The remaining notes are on the crystal's structure and ground state.", "The gap in r²SCAN+rVV10 is typically 20 to 30% too narrow, by our tests."], "caution": "Some of these results are doubtful; see the notes after them.", "values": {"exfoliation_energy_meV_per_Å2": 33.8, "exfoliation_energy_meV_per_atom": 215, "layer_band_gap_eV": 4.16, "layer_gap_is_direct": null, "layer_least_direct_gap_eV": 4.18, "layer_least_direct_gap_at": "Γ", "layer_band_gap_hse06_eV": 5.3, "layer_band_gap_with_spin_orbit_eV": 4.16, "layer_ionisation_energy_eV": 6.75, "layer_electron_affinity_eV": 2.59, "layer_magnetic_order": "none", "layer_thickness_between_outermost_nuclei_Å": 0.0, "layer_strain_when_freed_percent": 0.8, "layer_spacing_in_the_crystal_Å": 2.09, "shortest_contact_between_layers_Å": 2.67}, "structure": {"free_layer": {"layer_group_in_its_standard_setting": "p-62m", "cell": {"a": 9.058, "b": 9.058, "gamma": 120.0}, "columns": ["element", "x", "y", "height_Å"], "atoms": [["Hg", 0.0, 0.6216, 0.0], ["Hg", 0.3784, 0.3784, 0.0], ["Hg", 0.6216, 0.0, 0.0], ["B", 0.3333, 0.6667, 0.0], ["B", 0.6667, 0.3333, 0.0], ["O", 0.2402, 0.492, 0.0], ["O", 0.2517, 0.7598, 0.0], ["O", 0.492, 0.2402, 0.0], ["O", 0.508, 0.7483, 0.0], ["O", 0.7483, 0.508, 0.0], ["O", 0.7598, 0.2517, 0.0]], "relaxed_in": "r²SCAN+rVV10"}, "bulk_crystal": {"cell": {"a": 8.983, "c": 12.519}, "sites": [["Hg", "18e", 0.358, 0, 0.25], ["B", "12c", 0, 0, 0.1149], ["O", "36f", 0.0768, 0.1761, 0.3855]], "relaxed_in": "r²SCAN+rVV10", "starting_structure": "a measured one from the Crystallography Open Database"}}, "ground_state": {"method": "r²SCAN+rVV10", "program": "dft", "energy_above_hull_meV_per_atom": 0, "magnetic_order": "none"}, "notes_on_the_results": {"notes": ["The layer's gap comes out indirect, with its valence top at K and its conduction bottom at Γ, but by under 0.1 eV, too little for the method to settle.", "In HSE06, by the DFT code, at the same positions and without spin–orbit coupling, the layer's gap is 5.30 eV, direct or nearly so. The crystal's gap in HSE06 is 3.89 eV.", "In the DFT code's r²SCAN+rVV10, the layer's gap is 4.16 eV with spin–orbit coupling and 4.16 eV without.", "The shortest contact between the crystal's layers is Hg–O, which may be partly a chemical bond, unlike those in the van der Waals crystals of our tests.", "The remaining notes are on the crystal's structure and ground state.", "Learned potentials relaxed some other structures of this formula and put them higher, and DFT didn't calculate them, so one may still be lower."]}, "run_times": {"this_property": ["r²SCAN+rVV10 single point, 6 runs: from 15 s (11 atoms, 9 k-points, cell with vacuum) to 28 s (22 atoms, 63 k-points) on 4 vCPUs (AMD EPYC), summing to 2.2 min.", "r²SCAN+rVV10 single point, 3 runs (22 atoms, 63 k-points): 10 to 12 s each on 16 vCPUs (AMD EPYC), summing to 32 s.", "r²SCAN+rVV10 relaxation in a fixed cell, 3 runs (11 atoms, 9 k-points, cell with vacuum): from 27 s to 36 s (both of those: 6 steps) on 4 vCPUs (AMD EPYC), summing to 96 s.", "r²SCAN+rVV10 single point with band energies, 4 runs (11 atoms, 9 k-points, cell with vacuum): from 16 s (bands at 27 k-points) to 29 s (bands at 31 k-points) on 16 vCPUs (AMD EPYC), summing to 94 s.", "HSE06 single point with band energies (11 atoms, 2×2×2 k-mesh, bands at 1 k-point, cell with vacuum): 17 s on 32 vCPUs (AMD EPYC).", "HSE06 single point with band energies (22 atoms, 32 k-points, bands at 1 k-point): 28 s on 16 vCPUs (AMD EPYC).", "r²SCAN+rVV10+SOC single point with band energies (11 atoms, 18 k-points, bands at 8 k-points, cell with vacuum): 32 s on 16 vCPUs (AMD EPYC).", "Together these used 74 vCPU-minutes."]}}